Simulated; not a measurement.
{"formula": "Cs2Ag2TiS4", "space_group": "P4_2/mcm", "property": "band gap", "method": {"name": "HSE06, without phonons or spin–orbit coupling, but for the values that name the coupling", "program": "dft", "known_error": "In our tests on nine compounds of Cu with an early transition metal, HSE06 was usually too wide, by 0.3 eV on average, and in two such oxides of Ag it was within 0.25."}, "values": {"band_gap_eV": 2.39, "gap_type": "indirect", "valence_top_at": "M", "conduction_bottom_at": "Γ", "least_direct_gap_eV": 2.88, "least_direct_gap_at": "M", "band_gap_with_spin_orbit_eV": 2.39}, "structure": {"cell": {"a": 6.005, "c": 13.597}, "sites": [["Cs", "4i", 0.2714, 0.2714, 0], ["Ag", "4e", 0, 0.5, 0.25], ["Ti", "2b", 0, 0, 0.25], ["S", "8o", 0.2158, 0.2158, 0.3513]], "relaxed_in": "r²SCAN+rVV10", "starting_structure": "a measured one from the Crystallography Open Database"}, "measured": ["The measured optical gap is 2.44 eV, at an unstated temperature, from optical measurements, taken here to be of the form with space group P4_2/mcm (Huang and Ibers, Inorganic Chemistry, 2001).", "A measured optical gap includes the effect of vibrations, which usually narrow it, by as much as 1 eV in the widest gaps. The exciton's binding lowers it too, and only some calculations include that. It can lie above a calculated one where the gap is indirect or forbidden, or where it is read from a Tauc plot, which depends on the kind of transition that is assumed."], "ground_state": {"method": "r²SCAN+rVV10", "program": "dft", "energy_above_hull_meV_per_atom": 0, "band_gap_eV": 1.75, "magnetic_order": "none"}, "notes_on_the_results": {"notes": ["Spin–orbit coupling doesn't change the gap in r²SCAN on this structure, and so is taken not to change HSE06's."]}, "run_times": {"this_property": ["HSE06 single point with band energies (18 atoms, 18 k-points, bands at 4 k-points): 24 s on 16 vCPUs (AMD EPYC).", "r²SCAN single point, 2 runs (18 atoms): 7 s (18 k-points) and 11 s (72 k-points) on 4 vCPUs (AMD EPYC).", "r²SCAN single point with band energies (18 atoms, 18 k-points, bands at 30 k-points): 36 s on 16 vCPUs (Intel Xeon).", "r²SCAN single point with band energies (18 atoms, 18 k-points, bands at 11 k-points): 7 s on 4 vCPUs (AMD EPYC).", "r²SCAN+SOC single point with band energies (18 atoms, 18 k-points, with a search for the band edges over many further k-points): 32 s on 16 vCPUs (AMD EPYC).", "Together these used 26 vCPU-minutes.", "Of these, the runs added for a study of the band edges with spin–orbit coupling (methods run: r²SCAN, r²SCAN+SOC) used 20 vCPU-minutes.", "A calculation may also rest on runs that weren't added for it."]}}